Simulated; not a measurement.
{"formula": "Zr5Sn3P", "space_group": "P6_3/mcm", "property": "surface energy and work function", "of": {"face": "(0 0 0 1)", "terminations": ["ZrP (out of Zr2P), with Zr3Sn3 at 1.49 Å beneath it as cut", "Zr (out of Zr2P), with Zr3Sn3 at 1.49 Å beneath it as cut"]}, "method": {"name": "r²SCAN on a slab", "program": "dft", "known_error": "In our r²SCAN tests, work functions were 0.2 eV too low on average and up to 0.7 (37 faces of 16 crystals), and five elements' mean surface energies within 21% of measurement; compounds' are untested."}, "notes": ["The surface stress is rough: in our test on one face of a metal, it went from 0.8 to 1.9 N/m with the mesh and the thickness.", "The cut shares one plane's atoms unevenly between the two sides, and a face that ends in a whole plane can have very different values.", "The cut breaks 21.8 Zr–Zr (2.98 to 3.67 Å), 18.7 Zr–Sn (3.02 to 3.24 Å), 4.7 Sn–Sn (3.44 Å) and 4.7 Zr–P (2.61 Å) bonds per nm², for the two new faces together.", "The slab's two sides differ, so its energy and stress are their means, and any pair of numbers is in the order of the terminations.", "The slab is bare and stoichiometric. A learned potential (PET-OMat) chose its cut and starting positions, from which r²SCAN relaxed it, with its middle held. A reconstruction may have been missed, and no other thickness was tried.", "The values leave out spin–orbit coupling."], "values": {"mean_surface_energy_J_per_m2": 1.65, "work_function_eV": [3.88, 3.32], "mean_tensile_surface_stress_averaged_over_directions_N_per_m": 1.2, "outer_atoms_move_out_from_slab_middle_A": [{"Zr": -0.2, "P": 0.1}, {"Zr": -0.23}]}, "structure": {"cell": {"a": 8.602, "c": 5.95}, "sites": [["Zr", "4d", "1/3", "2/3", 0], ["Zr", "6g", 0.25, 0, 0.25], ["Sn", "6g", 0.6004, 0, 0.25], ["P", "2b", 0, 0, 0]], "relaxed_in": "r²SCAN", "starting_structure": "a calculated one from the Materials Project", "slab": {"atoms": 36, "thickness_A": 11.9, "surface_cell": {"a": 8.6, "b": 8.6, "gamma": 120.0}}}, "ground_state": {"method": "r²SCAN", "program": "dft", "energy_above_hull_meV_per_atom": 0, "magnetic_order": "none"}, "notes_on_the_results": {"notes": ["Another cut of this face gives 1.64 J/m², as the mean of its two sides.", "Another cut of this face gives 1.64 J/m²."]}, "run_times": {"this_property": ["The learned potential PET-OMat, first guess at the structure, which DFT may not use (18 atoms): 14 s on 4 vCPUs (AMD EPYC).", "The learned potential PET-OMat, screening and relaxations of candidate slabs, 4 runs (at most 112 atoms): from 60 s (1 face) to 3.3 min (11 faces) on 16 vCPUs (AMD EPYC), summing to 7.5 min.", "r²SCAN relaxation in a fixed cell, 6 runs (cell with vacuum): from 33 s (36 atoms, 35 k-points, 5 steps) to 3.6 min (108 atoms, 12 k-points, 6 steps) on 16 vCPUs (AMD EPYC), summing to 11 min.", "r²SCAN single point, 11 runs: from 19 s (18 atoms, 539 k-points) to 4.0 min (108 atoms, 24 k-points, cell with vacuum) on 16 vCPUs (AMD EPYC), summing to 17 min.", "Together these used 9.5 vCPU-hours.", "These runs were for 6 cuts of its faces together."]}}